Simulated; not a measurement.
{"formula": "MnBi", "space_group": "P6_3/mmc", "property": "optical response and colour of a metal", "method": {"name": "r²SCAN", "program": "dft", "known_error": "In our tests on 21 metals, its reflectance near 633 nm missed the measured one by 4 percentage points in the median, but by 19 to 28 in copper, TiN and AuAl₂, and in an earlier test by 38 in VN."}, "notes": ["The spectrum is that of independent particles, without local fields or spin–orbit coupling. The free electrons' damping isn't calculated, but taken as 0.1 eV. The transitions between bands are smeared by 0.1 eV, and their lifetimes, which would smooth peaks and dips, are left out.", "A reflectance is a flat surface's at normal incidence, and the colour is that of its mirror reflection in daylight. They and ε are means over polarisations. The film is free-standing and has that mean ε, and the sunlight is AM1.5G. The sphere is far smaller than the wavelength, and a value for a range is a mean over photon energy. The dip is the lowest clear local minimum from 390 to 750 nm, and its place is only rough.", "These are the figures of the magnetic order that is given, and can change much with that order. The plasma energy and colour can be far off if the moments are false.", "The lowest plasmon is taken as the first energy at which ε₁ rises through zero with an ε₂ under 2, or under 5 if that zero is sharp. The strongest peak of energy loss can lie far higher. Over 8 eV ε₁ often grazes zero, so the plasmon can be many eV wide, and another zero could have counted. Its energy hasn't been tested against measurement.", "The remaining notes are on the crystal's structure and ground state.", "r²SCAN can give a metal moments that are too large, or that the real one lacks, and can choose the wrong order.", "r²SCAN's large moments on Mn made several metals' volumes over 5% too large in our tests."], "values": {"unscreened_plasma_energy_of_free_electrons_eV": 5.33, "least_unscreened_plasma_energy_over_polarisations_eV": 5.26, "polarisation_of_plasmon_and_onset": "none, as they are those of the mean ε", "lowest_plasmon_eV": 14.58, "interband_onset_eV": null, "reflectance_percent": {"450 nm": 53, "550 nm": 52, "633 nm": 48, "650 nm": 49}, "permittivity_at_633_nm": {"ε1": -0.09, "ε2": 14}, "dip_in_reflectance": {"wavelength_nm": 600, "reflectance_percent": 47}, "interband_ε2": {"0.5 eV": 55, "0.75 eV": 31, "1 eV": 18, "1.25 eV": 15, "1.5 eV": 15, "2 eV": 14, "3 eV": 10, "5 eV": 8.1}, "plasmonic_quality_−ε1/ε2_at_633_nm": 0.01, "colour_CIELAB": {"L*": 76, "a*": -3, "b*": -2, "C*": 3}, "sunlight_absorbed_by_an_opaque_piece_percent": 40, "daylight_through_a_10_nm_film_percent": 27, "width_of_hyperbolic_range_eV": 0.0, "absorption_of_a_small_sphere_in_water_um2_per_um3": {"400 to 700 nm": 19, "700 to 1350 nm": 7.6}, "mean_interband_ε2_from_800_to_2500_nm": 24}, "structure": {"cell": {"a": 4.305, "c": 6.062}, "sites": [["Mn", "2a", 0, 0, 0], ["Bi", "2c", "1/3", "2/3", 0.25]], "relaxed_in": "r²SCAN", "starting_structure": "a measured one from the Crystallography Open Database"}, "ground_state": {"method": "r²SCAN", "program": "dft", "energy_above_hull_meV_per_atom": 0, "magnetic_order": "ferromagnetic"}, "notes_on_the_results": {"notes": ["The free electrons' plasma energy is 5.33 eV (5.3 across c and 5.5 along c). The mean ε₁ first rises through zero at 1.97 eV, but with an ε₂ of 14 that is too damped to count as a plasmon. The lowest zero that is sharp, or has little loss, is the plasmon at 14.58 eV.", "The mean ε₂ of the transitions between bands is already over 1 at 0.3 eV, the lowest energy that is looked at, so no onset is given. A clear window, in which it stays under 1 just above the plasmon, is looked for only where the plasmon lies under 5 eV.", "At 633 nm, by axis, ε is 0.39 + 15i across c and −1.1 + 13i along c.", "The absorption of a small sphere of it in water has no strong, clear peak between 0.5 and 5 eV, but rises to 63 μm² per μm³ by 5 eV. The sphere's plasmon needs ε₁ near −3.5 and a small ε₂.", "From 3.87 eV to 4.30 eV, ε₁ is negative for one polarisation and positive for another, and that is the widest of several such stretches. But to count as hyperbolic it has to be larger in size than ε₂ in both, and no such range is 0.05 eV wide. Within that stretch it comes nearest at 4.22 eV, where ε is −1.1 + 11i across c and 1.3 + 12i along c."]}, "run_times": {"this_property": ["r²SCAN single point with independent-particle optics (4 atoms, 2,816 k-points, 38 empty bands, spin-polarised): 19 min on 4 vCPUs (AMD EPYC)."]}}